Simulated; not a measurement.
{"formula": "KCeAuS3", "space_group": "Cmcm", "property": "orbital make-up of the electronic states", "method": {"name": "r²SCAN+rVV10, with Löwdin's projections of the states", "program": "our DFT code", "known_error": "In our tests on 61 crystals, our DFT code and VASP agreed within 0.05 eV on a centre and 1 point on a share nine times in ten, but another choice of orbitals often changes a share by 10 to 60% of itself, and typically moves a centre by 0.1 eV, or by 0.3 for an early metal's d and 0.7 for a metal's p."}, "notes": ["Our DFT code projects the states on free atoms' orbitals, made orthogonal by Löwdin's method, and our own script averages over energy, so counts and shares are approximate.", "A shell's centre is the mean energy of the middle 80% of its filled states, over all its element's atoms, and its marks are the means around their 10% and 90% points. Its count includes its share of the bonds, so a formally empty shell has one too.", "Energies are from the valence-band top, and states are counted down to −12 eV, or −17 for K 3p, Ce 5d and S 3p. A shell may have gaps between its marks, so its centre is a mean and needn't be a level. Weight in a distant band can pull a mark far out, and the centre too.", "The shares of the highest filled and the lowest empty state are means over any states that are degenerate with them. Those within 0.3 eV can differ, since a flatter band nearby can outweigh that state.", "The rest of the states lies in shells that aren't named, such as most elements' outer s, or in no orbital, as between the atoms. Most metals' empty p shells aren't projected on, so their neighbours' counts and shares take in part of that weight.", "The d shell of Ce is wide enough to take in part of the neighbours' states, so its weight in the filled states can be too high.", "These states are calculated without spin–orbit coupling, which would split Au 5d and Ce 4f.", "The remaining notes are on the crystal's structure and ground state.", "r²SCAN leaves the 4f electron of trivalent Ce at the Fermi level, which can make an insulator a metal. A partly filled 4f shell has several states in r²SCAN, and a calculation can end in one that is up to 0.1 eV per atom above the lowest.", "With spin–orbit coupling a gap in r²SCAN+rVV10 is usually too narrow, so it needn't be nearer the real one than the gap without."], "caution": "The crystal's structure or ground state is in some doubt; see the notes after the results.", "values": {"filled_shells": {"K 3p": {"electrons_per_atom": 6.0, "centre_eV": -13.19, "lower_mark_eV": -13.3, "upper_mark_eV": -12.9}, "Ce 5d": {"electrons_per_atom": 2.2, "centre_eV": null, "lower_mark_eV": null, "upper_mark_eV": -1.0}, "Ce 4f": {"electrons_per_atom": 1.1, "centre_eV": -0.77, "lower_mark_eV": -2.4, "upper_mark_eV": -0.2}, "Au 5d": {"electrons_per_atom": 9.5, "centre_eV": -3.53, "lower_mark_eV": -4.6, "upper_mark_eV": -0.8}, "S 3p": {"electrons_per_atom": 4.6, "centre_eV": -2.2, "lower_mark_eV": -4.5, "upper_mark_eV": -0.4}}, "shares_within_0.3_eV_of_the_valence_band_top_percent": {"S 3p": 57, "Au 5d": 22, "Ce 4f": 15, "Ce 5d": 3, "the rest": 4}, "shares_within_0.3_eV_of_the_conduction_band_bottom_percent": {"Ce 4f": 97, "S 3p": 2, "Ce 5d": 1, "the rest": 1}, "shares_of_the_highest_filled_state_percent": {"S 3p": 52, "Au 5d": 24, "Ce 4f": 22, "the rest": 1}, "shares_of_the_lowest_empty_state_percent": {"Ce 4f": 98, "the rest": 1}}, "structure": {"cell": {"a": 4.095, "b": 13.785, "c": 10.43}, "sites": [["K", "4c", 0, 0.2594, 0.25], ["Ce", "4a", 0, 0, 0], ["Au", "4c", 0, 0.5538, 0.25], ["S", "4c", 0, 0.9356, 0.25], ["S", "8f", 0, 0.3695, 0.5426]], "relaxed_in": "r²SCAN+rVV10", "starting_structure": "a calculated one, made by putting other elements into a structure from the Materials Project or the Crystallography Open Database and relaxing it with the learned potential PET-OMat"}, "ground_state": {"method": "r²SCAN+rVV10", "program": "our DFT code", "energy_above_hull_meV_per_atom": 17, "magnetic_order": "none"}, "notes_on_the_results": {"notes": ["Part of Ce 5d lies far down, among the s bands, which pull its lower mark down to −11.9 eV, and can pull its centre too, which comes out at −3.63 eV, so neither is given as a value.", "The highest energy at which K 3p holds most of the states is −13.09 eV, and the next band begins 0.25 eV above that.", "The remaining notes are on the crystal's structure and ground state.", "At its size, the gap in r²SCAN+rVV10 is typically 20 to 40% too narrow, by our tests, and can be under half the real one.", "Its Ce comes out tetravalent, with no moment, which is doubtful in a compound without N, O, F or Cl: in our tests Ce was trivalent in all 30 such compounds that had a gap and a measured structure, though most of their formulas ask for that. So the real crystal, if it exists, may have moments on Ce, and then a narrower gap or none, whatever the method's usual error."]}, "run_times": {"this_property": ["Our DFT code, r²SCAN+rVV10 single point with density of states (12 atoms, 192 k-points, 1,176-point k-mesh for the density of states): 22 s on 16 vCPUs (AMD EPYC)."]}}